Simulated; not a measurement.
{"formula": "Ba2PbOsO6", "space_group": "P-1", "property": "orbital make-up of the electronic states", "method": {"name": "r²SCAN, with Löwdin's projections of the states", "program": "our DFT code", "known_error": "In our tests on 61 crystals, our DFT code and VASP agreed within 0.05 eV on a centre and 1 point on a share nine times in ten, but another choice of orbitals often changes a share by 10 to 60% of itself, and typically moves a centre by 0.1 eV, or by 0.3 for an early metal's d and 0.7 for a metal's p."}, "notes": ["Our DFT code projects the states on free atoms' orbitals, made orthogonal by Löwdin's method, and our own script averages over energy, so counts and shares are approximate.", "A shell's centre is the mean energy of the middle 80% of its filled states, over all its element's atoms, and its marks are the means around their 10% and 90% points. Its count includes its share of the bonds, so a formally empty shell has one too.", "What a shell has below the lowest energy that is counted, as in the 2s bands of N, O and F, is left out, so its count can be short.", "Energies are from the Fermi level, and states are counted down to −12 eV, or −17 for Ba 5p and Pb 6s. A shell may have gaps between its marks, so its centre is a mean and needn't be a level. Weight in a distant band can pull a mark far out, and the centre too.", "Densities of states are of both spins, and are converged to about 5%, except beside narrow peaks and in dips. Those at the Fermi level are averaged over about 0.1 eV, so beside a steep edge they take in its tail.", "The rest of the states lies in shells that aren't named, such as most elements' outer s, or in no orbital, as between the atoms. Most metals' empty p shells aren't projected on, so their neighbours' counts and shares take in part of that weight.", "The empty d shell of Ba is projected on for the shares, and not for the counts.", "The d shell of Ba is wide enough to take in part of the neighbours' states, so its weight at the Fermi level can be too high.", "These states are calculated without spin–orbit coupling, which would split Ba 5p, Os 5d and Pb 6p.", "The remaining notes are on the crystal's structure and ground state.", "The crystal's structure is within 0.1 Å of space group C2/m.", "Without a U, r²SCAN can turn an insulating oxide or halide with moments into a metal.", "The magnetic orders were compared without spin–orbit coupling, which is strong on Os, and can change which is lowest.", "r²SCAN can give a metal moments that are too large, or that the real one lacks, and can choose the wrong order."], "structure": {"cell": {"a": 6.006, "b": 6.012, "c": 6.119, "alpha": 118.57, "beta": 90.68, "gamma": 119.86}, "sites": [["Ba", "2i", 0.2468, 0.493, 0.7386], ["Pb", "1a", 0, 0, 0], ["Os", "1f", 0.5, 0, 0.5], ["O", "2i", 0.2262, 0.9895, 0.6676], ["O", "2i", 0.2888, 0.924, 0.2053], ["O", "2i", 0.319, 0.5573, 0.3279]], "relaxed_in": "r²SCAN", "starting_structure": "a calculated one, made by putting other elements into a structure from the Materials Project or the Crystallography Open Database and relaxing it with the learned potential PET-OMat"}, "values": {"filled_shells": {"Ba 5p": {"electrons_per_atom": 5.9, "centre_eV": -12.21, "lower_mark_eV": -12.4, "upper_mark_eV": -11.4}, "Pb 6s": {"electrons_per_atom": 1.8, "centre_eV": -6.44, "lower_mark_eV": -8.8, "upper_mark_eV": -1.1}, "Pb 6p": {"electrons_per_atom": 0.9, "centre_eV": -4.55, "lower_mark_eV": -6.6, "upper_mark_eV": -2.0}, "Os 5d": {"electrons_per_atom": 5.0, "centre_eV": -5.13, "lower_mark_eV": -6.6, "upper_mark_eV": -0.3}, "O 2p": {"electrons_per_atom": 5.0, "centre_eV": -3.43, "lower_mark_eV": -6.2, "upper_mark_eV": -1.7}}, "states_at_the_fermi_level_per_eV_per_atom": 0.37, "mean_states_per_eV_per_atom_in_ranges_from_the_fermi_level": {"−1.5 to 0 eV": 0.25, "−0.3 to 0 eV": 0.46, "0 to 0.3 eV": 0.26, "0 to 1.5 eV": 0.26}, "shares_at_the_fermi_level_percent": {"O 2p": 47, "Os 5d": 45, "Ba 5d": 4, "Pb 6p": 1, "Pb 6s": 1, "the rest": 3}, "states_at_the_fermi_level_per_eV_per_atom_of_its_element": {"Ba 5d": 0.069, "Pb 6s": 0.028, "Pb 6p": 0.043, "Os 5d": 1.66, "O 2p": 0.29}}, "ground_state": {"method": "r²SCAN", "program": "our DFT code", "energy_above_hull_meV_per_atom": 49, "magnetic_order": "ferromagnetic"}, "notes_on_the_results": {"notes": ["Within 1.5 eV of the Fermi level the density of states, per eV and atom and averaged over about 0.1 eV, is highest (0.50) at +1.30 eV. It stays above half of that from +0.78 to +1.48 eV. Within 1.5 eV of the Fermi level it is lowest (0.020) at +0.55 eV.", "The remaining notes are on the crystal's structure and ground state.", "The crystal's relaxation began in space group R-3 with 10 atoms in the primitive cell, and didn't keep that symmetry.", "Spin–orbit coupling takes the ground state's density of states at the Fermi level from 0.37 to 0.29 per eV per atom."]}, "run_times": {"this_property": ["Our DFT code, r²SCAN single point with density of states, 2 runs (20 atoms, 196 k-points, 1,183-point k-mesh for the density of states, spin-polarised): 8.8 to 11 min each on 16 vCPUs (Intel Xeon).", "Of these, the runs added for the analysis of the shells (methods run: r²SCAN) used 3.0 vCPU-hours.", "Of these, the runs added for the analysis of the Fermi level (methods run: r²SCAN) used 2.4 vCPU-hours.", "A calculation may also rest on runs that weren't added for it."]}}